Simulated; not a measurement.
{"formula": "La4Al2O9", "space_group": "P2_1/c", "property": "effective masses", "method": {"name": "r²SCAN without spin–orbit coupling or phonons, as the bare bands' conductivity masses, averaged over each edge's carriers at 300 K", "program": "The DFT code and BoltzTraP2 26.3.1", "known_error": "We have no test on bands as narrow as its holes', whose masses depend strongly on the functional, and whose real carriers often hop as small polarons, while in our tests the electrons' masses of 12 semiconductors were 8% off HSE06's."}, "notes": ["A carrier's mass is the harmonic mean over directions.", "The distance to the next band is the least at one k-point, among the states within 0.1 eV of the edge.", "Coordinates of k are in the reciprocal axes of the conventional cell.", "The remaining notes are on the crystal's structure and ground state.", "The gap in r²SCAN is typically 20 to 30% too narrow, by our tests."], "caution": "Some of these results are doubtful; see the notes after them.", "values": {"electron_mass_mₑ": 0.66, "electron_masses_by_direction_mₑ": {"at 3° from the normal to the ab plane": 0.6, "along b": 0.66, "at 3° from a": 0.72}, "electron_density_of_states_mass_mₑ": 0.63, "effective_density_of_conduction_states_at_300_K_per_cm3": 1.3e+19, "conduction_bottom_at": "Γ", "distance_to_the_next_conduction_band_eV": 0.41, "hole_mass_mₑ": 13, "hole_masses_by_direction_mₑ": {"at 3° from the normal to the ab plane": 7.5, "at 3° from a": 19, "along b": 20}, "hole_density_of_states_mass_mₑ": 15, "effective_density_of_valence_states_at_300_K_per_cm3": 1.5e+21, "valence_top_at": "near k = (0.22, 0, −0.26)", "distance_to_the_next_valence_band_eV": 0.0}, "structure": {"cell": {"a": 7.938, "b": 11.044, "c": 11.44, "beta": 109.82}, "sites": [["La", "4e", 0.0852, 0.1286, 0.4266], ["La", "4e", 0.2211, 0.5798, 0.6882], ["La", "4e", 0.2743, 0.0935, 0.7966], ["La", "4e", 0.4137, 0.6234, 0.0827], ["Al", "4e", 0.0292, 0.6939, 0.3707], ["Al", "4e", 0.4057, 0.1954, 0.1246], ["O", "4e", 0.0196, 0.7173, 0.7397], ["O", "4e", 0.052, 0.5421, 0.3336], ["O", "4e", 0.1639, 0.7376, 0.5195], ["O", "4e", 0.1703, 0.5013, 0.1038], ["O", "4e", 0.1867, 0.223, 0.124], ["O", "4e", 0.3151, 0.0007, 0.3939], ["O", "4e", 0.3859, 0.2345, 0.972], ["O", "4e", 0.4737, 0.7103, 0.7518], ["O", "4e", 0.4744, 0.0476, 0.1765]], "relaxed_in": "r²SCAN", "starting_structure": "a calculated one from the Materials Project"}, "ground_state": {"method": "r²SCAN", "program": "dft", "energy_above_hull_meV_per_atom": 15, "magnetic_order": "none"}, "notes_on_the_results": {"notes": ["The valence band comes within 0.02 eV of its top at Γ too.", "A check of the slopes at some points suggests that the interpolation makes the holes about 10% too heavy."]}, "run_times": {"this_property": ["r²SCAN single point with band energies, 6 runs (60 atoms, 12 k-points): from 16 s (bands at 1 k-point) to 9.8 min (bands at 320 k-points) on 16 vCPUs (AMD EPYC), summing to 26 min.", "BoltzTraP2, band interpolation and Boltzmann transport (60 atoms, 30 bands, 293 irreducible k-points): 7 s on 4 vCPUs (Intel Xeon).", "Together these used 7.0 vCPU-hours."]}}